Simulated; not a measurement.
{"series": "desorption of a radical, as the reaction changes (crystal: GaAs; face: (001)-c(4×4)α; cover of the other sites: none; other atom's group: nothing; at a surface Ga atom)", "what_changes": "the reaction", "about": "These values are gathered from the members' own records, and the series may have further members that aren't given here. A pair of members is compared in the methods that have both. The methods disagree on it if two put it in opposite orders, each by more than any stated margin, and it's otherwise too close to tell if one is within that margin. Signs are counted likewise. A percentage is null where the mean size is within the margin. Agreement between methods doesn't show that they're right.", "quantities": [{"quantity": "the desorption energy, in eV", "methods_and_checks": ["Plane-wave PAW DFT on slabs in the DFT code, with no zero-point terms. A learned potential proposed the structures, r²SCAN+rVV10 converged them, and any other method is a single point on those. Too few measurements were found to check this sort of step. Against the measured barrier to methyl's desorption from GaAs(001), whose face and coverage needn't be ours, r²SCAN+rVV10 was 0.37 eV too low (19% of its size). On the same structures the error was 0.26 eV (13%) in HSE06-D3(BJ), 0.36 eV (18%) in rev-vdW-DF2, 0.74 eV (38%) in RPBE. RPBE has no dispersion term, so can put a state that dispersion binds, as it does a large adsorbed molecule, far too high. The methods' agreement is therefore also counted without it."], "members": [{"member": "CH₃* → CH₃(g)", "r²SCAN+rVV10": 1.86, "HSE06-D3(BJ)": 1.78, "rev-vdW-DF2": 1.96, "RPBE": 1.64}, {"member": "Cl* → Cl(g)", "note": "The program warned of one of its states in HSE06-D3(BJ).", "r²SCAN+rVV10": 3.22, "HSE06-D3(BJ)": 3.0, "rev-vdW-DF2": 3.19, "RPBE": 2.92}, {"member": "C₂H₅* → C₂H₅(g)", "note": "The program warned of one of its states in HSE06-D3(BJ).", "r²SCAN+rVV10": 1.73, "HSE06-D3(BJ)": 1.68, "rev-vdW-DF2": 1.83, "RPBE": 1.33}, {"member": "H* → H(g)", "note": "The program warned of one of its states in HSE06-D3(BJ).", "r²SCAN+rVV10": 2.17, "HSE06-D3(BJ)": 1.89, "rev-vdW-DF2": 2.25, "RPBE": 2.05}], "agreement": {"margin": 0.03, "all methods but RPBE": {"on_each_member's_sign": {"agree": 4, "disagree": 0}, "on_each_pair's_order": {"agree": 6, "disagree": 0}}, "all methods": {"on_each_member's_sign": {"agree": 4, "disagree": 0}, "on_each_pair's_order": {"agree": 6, "disagree": 0}}, "HSE06-D3(BJ) against r²SCAN+rVV10": {"on_each_member's_sign": {"agree": 4, "disagree": 0}, "on_each_pair's_order": {"agree": 6, "disagree": 0}, "mean_difference": -0.158, "mean_absolute_difference_as_percent_of_the_mean_size": 7.0, "mean_absolute_difference_in_changes_between_members_as_percent_of_their_mean_size": 17.4}, "rev-vdW-DF2 against r²SCAN+rVV10": {"on_each_member's_sign": {"agree": 4, "disagree": 0}, "on_each_pair's_order": {"agree": 6, "disagree": 0}, "mean_difference": 0.0625, "mean_absolute_difference_as_percent_of_the_mean_size": 3.5, "mean_absolute_difference_in_changes_between_members_as_percent_of_their_mean_size": 8.6}, "RPBE against r²SCAN+rVV10": {"on_each_member's_sign": {"agree": 4, "disagree": 0}, "on_each_pair's_order": {"agree": 6, "disagree": 0}, "mean_difference": -0.26, "mean_absolute_difference_as_percent_of_the_mean_size": 11.6, "mean_absolute_difference_in_changes_between_members_as_percent_of_their_mean_size": 19.2}}}]}